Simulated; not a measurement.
{"formula": "BaSi6N8", "space_group": "Imm2", "property": "quasiparticle band gap", "method": {"name": "G₀W₀ from r²SCAN, without phonons or spin–orbit coupling, but for the values that name the coupling", "program": "dft", "known_error": "In our tests on 44 semiconductors without heavy atoms, none an oxide, G₀W₀ from r²SCAN missed the measured band gap by 0.15 eV on average, and was more often too wide."}, "notes": ["For the gap with spin–orbit coupling, each band edge is moved as the coupling moves it in r²SCAN.", "Excitons absorb light below this gap: by some tens of meV in a covalent semiconductor, by up to several tenths of an eV in an oxide, and by 1 to 4 eV where molecular ions or separate groups, such as NO₂⁻ or VO₄³⁻, hold them.", "The DFT code gives the quasiparticle levels, and our own scripts extrapolate them in plane waves and k-points and interpolate them onto a denser mesh of k-points.", "Coordinates of k are in the reciprocal axes of the conventional cell."], "caution": "Some of these results are doubtful; see the notes after them.", "structure": {"cell": {"a": 7.938, "b": 9.356, "c": 4.841}, "sites": [["Ba", "2a", 0, 0, 0], ["Si", "4d", 0, 0.3715, 0.4835], ["Si", "8e", 0.2011, 0.3392, 0.9884], ["N", "4c", 0.2154, 0, 0.5445], ["N", "4d", 0, 0.3176, 0.1386], ["N", "8e", 0.1794, 0.2982, 0.6371]], "relaxed_in": "r²SCAN", "starting_structure": "a calculated one from the Materials Project"}, "values": {"band_gap_eV": 5.23, "gap_type": "indirect", "valence_top_at": "zone-boundary point k = (0.5, 0, 0.5)", "conduction_bottom_at": "near k = (0, 1, 0.17)", "least_direct_gap_eV": 5.63, "least_direct_gap_at": "zone-boundary point k = (0.5, 0, 0.5)", "numerical_error_eV": 0.09, "quasiparticle_weight_at_valence_top": 0.79, "quasiparticle_weight_at_conduction_bottom": 0.83, "gap_between_the_same_states_in_r²SCAN_eV": 3.78, "gap_between_the_same_states_with_bare_exchange_eV": 11.6, "band_gap_with_spin_orbit_eV": 5.23, "least_direct_gap_with_spin_orbit_eV": 5.63}, "ground_state": {"method": "r²SCAN", "program": "dft", "energy_above_hull_meV_per_atom": 0, "band_gap_eV": 3.78, "magnetic_order": "none"}, "notes_on_the_results": {"notes": ["Those differ slightly, which adds to the error of any difference between the runs, and can by itself fail a check.", "On 75 k-points, with the screening and the empty bands cut off at 100 eV, G₀W₀'s gap is an unconverged 4.81 eV. Extrapolating the mesh, from 32 and 75 points, changes that by 0.00 eV. Extrapolating the basis, by runs with harder PAW files and cutoffs of up to 260 eV on a coarser mesh, and by a remainder that is fitted to higher cutoffs in small cells, changes it by +0.42 eV. An edge lies between the mesh's points, where the correction is interpolated. The numerical error is about ±0.09 eV, mostly from the basis.", "Spin–orbit coupling changes r²SCAN's gap by under 0.02 eV."]}, "run_times": {"this_property": ["G₀W₀@r²SCAN quasiparticle energies with their ground state, 2 runs (15 atoms, 445 bands, 100 eV screening cutoff): 9 s (4 k-points) and 44 s (32 k-points) on 4 vCPUs (AMD EPYC).", "G₀W₀@r²SCAN quasiparticle energies with their ground state (15 atoms, 75 k-points, 445 bands, 100 eV screening cutoff): 36 s on 16 vCPUs (AMD EPYC).", "G₀W₀@r²SCAN quasiparticle energies with their ground state, 3 runs (15 atoms, 4 k-points): from 77 s (476 bands, 105 eV screening cutoff) to 9.7 min (1,748 bands, 260 eV screening cutoff) on 4 vCPUs (AMD EPYC), summing to 14 min.", "r²SCAN single point with band energies, 2 runs (15 atoms, 45 k-points): 7 s (bands at 2 k-points) and 8 s (bands at 21 k-points) on 4 vCPUs (AMD EPYC).", "r²SCAN+SOC single point with band energies (15 atoms, 45 k-points, with a search for the band edges over many further k-points): 15 s on 16 vCPUs (AMD EPYC).", "Together these used 73 vCPU-minutes."]}}